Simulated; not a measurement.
{"formula": "MgNi2O4", "space_group": "I4_1/a", "property": "lattice thermal conductivity", "of": {"temperature_K": 300}, "method": {"name": "the phonons' Boltzmann equation with three-phonon, four-phonon and isotope scattering but none by spins, and wave-like tunnelling between branches, on forces from r²SCAN+U", "program": "The DFT code, phono3py 4.13 and FourPhonon 1.3, with our own scripts for the force constants", "known_error": "In our test of r²SCAN near 300 K on 44 crystals that are bonded in three dimensions, it lay typically 13% above single crystals' measured values and 50% above polycrystals', and one in ten was off by a factor of 2. None of those was a metal or a magnet, or held hydrogen."}, "notes": ["The crystal is taken as perfectly ordered, and any mixing of its elements on one kind of site, as in a solid solution, would usually lower the conductivity, and greatly if their masses differ widely.", "The conductivity is a mean over directions, for the perfect lattice as it is at 0 K, whether or not that survives to this temperature.", "The force constants were fitted to the forces in 100 randomly displaced supercells, with Born charges found by perturbation theory with PBEsol+U, on the crystal as relaxed in that.", "The forces are those of the ferromagnetic state that was calculated, at 0 K. Heat that the spins carry is left out, and so is their scattering of phonons. That scattering would lower the lattice's part, above all where the spins are disordered. In our test at 300 K, MnF₂, MnO and MnTe, and NiO and Fe₂O₃ with a U, came out at 0.7 to 1.4 times their measured conductivities, but Cr₂O₃ at 3.4 times.", "The strongest bonds set the cubic forces' share, which says little of a loosely held atom.", "The carriers' medians are weighted by the heat that each mode carries, and that of the free path needn't be the product of the other two. These medians follow whichever modes still carry the heat, so more scattering can raise them.", "Branches are counted from the lowest at each wavevector.", "The phonons' mesh has 490 wavevectors, and a listed mode's share of the heat is that of all its equivalent wavevectors together. The modes nearest Γ also stand for the longer waves that the mesh misses, so their shares, and those of the lowest frequencies, depend on the mesh.", "Tunnelling between branches is in the conductivity, and is left out of the shares of the heat and of the medians. Tunnelling isn't calculated again for any figure in grains, with one isotope or without four-phonon scattering.", "The grains' walls are taken to scatter every phonon.", "The heat capacity and the diffusivity too are the vibrations' alone.", "Wavevectors q are in the reciprocal axes of the conventional cell.", "The remaining notes are on the crystal's structure and ground state.", "In our tests on oxides, the gap in r²SCAN with a U missed measured ones by 0.5 eV on average, and was about as often too wide as too narrow.", "r²SCAN+U can choose the wrong magnetic order, or give one to a crystal that really has none."], "values": {"conductivity_W_per_m_K": 23, "conductivity_by_axis_W_per_m_K": {"a": 22, "b": 22, "c": 24}, "isotopically_pure_conductivity_W_per_m_K": 23, "conductivity_in_100_nm_grains_W_per_m_K": 12, "lattice_thermal_diffusivity_mm2_per_s": 7.5, "isochoric_heat_capacity_MJ_per_m3_K": 3.04, "heat_carriers": {"median_free_path_nm": 94, "median_speed_km_per_s": 4.1, "median_lifetime_ps": 20, "percent_of_heat_capacity_that_carries_half_the_heat": 0.86}, "frequency_below_which_heat_is_carried_cm-1": {"50%": 88, "90%": 207}, "percent_of_heat_by_frequency_cm-1": {"0 to 50": 21, "50 to 100": 40, "100 to 150": 24, "150 to 200": 5, "200 to 250": 5, "250 to 300": 2, "over 300": 4}, "percent_of_heat_by_branch": {"1": 24, "2": 39, "3": 23, "4": 1, "5": 2, "6": 2, "7 to 42": 9}, "modes_that_carry_the_most_heat": [{"branch": 2, "at": "q = (1/7, 0, 0)", "equivalent_wavevectors": 4, "frequency_cm-1": 37, "speed_km_per_s": 4.5, "lifetime_ps": 140, "percent_of_heat": 5.6}, {"branch": 3, "at": "q = (1/7, 0, 1/5)", "equivalent_wavevectors": 8, "frequency_cm-1": 89, "speed_km_per_s": 7.4, "lifetime_ps": 26, "percent_of_heat": 4.9}, {"branch": 3, "at": "q = (1/7, 0, 0)", "equivalent_wavevectors": 4, "frequency_cm-1": 60, "speed_km_per_s": 7.2, "lifetime_ps": 47, "percent_of_heat": 4.8}, {"branch": 2, "at": "q = (1/7, 1/7, 1/5)", "equivalent_wavevectors": 8, "frequency_cm-1": 61, "speed_km_per_s": 4.3, "lifetime_ps": 55, "percent_of_heat": 3.1}, {"branch": 2, "at": "q = (1/7, 0, 1/5)", "equivalent_wavevectors": 8, "frequency_cm-1": 43, "speed_km_per_s": 4.0, "lifetime_ps": 56, "percent_of_heat": 3.1}, {"branch": 1, "at": "q = (1/7, 1/7, 0)", "equivalent_wavevectors": 4, "frequency_cm-1": 48, "speed_km_per_s": 4.1, "lifetime_ps": 93, "percent_of_heat": 2.7}, {"branch": 1, "at": "q = (0, 0, 1/5)", "equivalent_wavevectors": 2, "frequency_cm-1": 37, "speed_km_per_s": 4.4, "lifetime_ps": 120, "percent_of_heat": 2.5}, {"branch": 2, "at": "q = (0, 0, 1/5)", "equivalent_wavevectors": 2, "frequency_cm-1": 37, "speed_km_per_s": 4.4, "lifetime_ps": 120, "percent_of_heat": 2.5}], "heat_capacity_weighted_anharmonic_linewidth_percent_of_frequency": 0.92, "cubic_forces_at_classical_thermal_displacements_percent_of_harmonic": 15, "four_phonon_percent_of_heat_carrying_phonons_scattering": 2, "tunnelling_percent_of_conductivity": 2}, "structure": {"origin_choice": 2, "cell": {"a": 5.871, "c": 8.061}, "sites": [["Mg", "4a", 0, 0.25, 0.125], ["Ni", "8d", 0, 0, 0.5], ["O", "16f", 0.0265, 0.0212, 0.7339]], "relaxed_in": "r²SCAN+U (U = 2.4 eV on Ni)", "starting_structure": "a calculated one from the Materials Project"}, "ground_state": {"method": "r²SCAN+U", "program": "dft", "energy_above_hull_meV_per_atom": 33, "magnetic_order": "ferromagnetic"}, "notes_on_the_results": {"notes": ["The conductivity would be 2% higher without four-phonon scattering, and 1% lower in the relaxation-time approximation.", "Our own correction for the longest sound waves, which phono3py's mesh samples poorly, gives 16% of the conductivity.", "A separate calculation of its harmonic spectrum, by frozen waves, found no imaginary mode at its own wavevectors.", "The remaining notes are on the crystal's structure and ground state.", "Another structure of this formula, one from our own calculations in space group Imma, lies 30 meV per atom below the crystal."]}, "run_times": {"this_property": ["Drawing of randomly displaced supercells: 2 s on 4 vCPUs (AMD EPYC).", "r²SCAN+U single point, 104 runs (spin-polarised): from 45 s (42 atoms, 50 k-points) to 4.2 min (70 atoms, 72 k-points) on 16 vCPUs, summing to 2.8 h.", "PBEsol+U single point, 5 runs (14 atoms, spin-polarised): from 5 s (4×4×4 k-mesh, light settings) to 16 s (7×7×7 k-mesh) on 4 vCPUs (AMD EPYC), summing to 44 s.", "PBEsol+U single point (14 atoms, 8×8×8 k-mesh, spin-polarised): 10 s on 16 vCPUs (AMD EPYC).", "PBEsol+U search for the lowest filling of the orbitals, 2 runs (14 atoms, 16 k-points, spin-polarised, light settings): 3 to 4 s each on 4 vCPUs (AMD EPYC).", "PBEsol+U relaxation (14 atoms, 5×5×5 k-mesh, spin-polarised, 6 steps): 11 s on 16 vCPUs (AMD EPYC).", "PBEsol+U single point with band energies, 2 runs (14 atoms, 7×7×7 k-mesh, spin-polarised): 6 s (bands at 28 k-points) and 16 s (bands at 131 k-points) on 16 vCPUs (AMD EPYC).", "PBEsol+U single point with band energies (14 atoms, 7×7×7 k-mesh, bands at 15 k-points, spin-polarised): 20 s on 4 vCPUs (AMD EPYC).", "PBEsol+U DFPT permittivity and Born charges with their ground state (14 atoms, 7×7×7 k-mesh, 10×10×10 k-mesh for the field's response in a reduced basis, spin-polarised): 6.2 min on 16 vCPUs (AMD EPYC).", "phono3py and FourPhonon, phonon Boltzmann transport with three-phonon scattering and randomly sampled four-phonon processes, after a fit of force constants to given forces (14 atoms, 490 three-phonon q-points): 4.5 min on 16 vCPUs (AMD EPYC).", "Together these used 49 vCPU-hours."]}}